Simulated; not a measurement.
{"formula": "SrFe3Cl12", "space_group": "R3c", "property": "relaxed structure and formation energy", "method": {"name": "r²SCAN+U+rVV10 (U = 2.5 eV on Fe)", "program": "dft", "known_error": "On oxides and halides with a U in our tests, it missed measured formation enthalpies by 0.03 eV per atom and volumes by 2% on average. Its competing phases and elements may have used any of our builds. Put on one zero, their energies agreed within 0.13 meV per atom in nine of ten, but about one magnetic run in fifty ended in another state."}, "notes": ["The hull is built from a list of measured and predicted phases of these elements, in the same method. Most of those were relaxed by a learned potential and then loosely by DFT, which in a few left the potential's cell as it was.", "The energies of the metals with a U, and of O₂, F₂ and Cl₂, each have a shift that is fitted to measured formation enthalpies.", "The states at the Fermi level are averaged over about 0.1 eV.", "A label such as Cl1 counts that element's sites, in the structure's order.", "Our list of phases has no other structure of this formula, so none was compared.", "r²SCAN+U+rVV10 can choose the wrong magnetic order, or give one to a crystal that really has none."], "caution": "Some of these results are doubtful; see the notes after them.", "structure": {"cell": {"a": 10.383, "c": 32.782}, "sites": [["Sr", "6a", 0, 0, 0], ["Fe", "18b", 0.0163, 0.3703, 0.2786], ["Cl", "18b", 0.0166, 0.4861, 0.3349], ["Cl", "18b", 0.0804, 0.5502, 0.9524], ["Cl", "18b", 0.0928, 0.5358, 0.2287], ["Cl", "18b", 0.1031, 0.5561, 0.5999]], "relaxed_in": "r²SCAN+U+rVV10 (U = 2.5 eV on Fe)", "before_relaxation": {"source": "a calculated one from the Alexandria database", "space_group": "R3c", "cell": {"a": 10.938, "c": 33.443}, "sites": [["Sr", "6a", 0, 0, 0], ["Fe", "18b", 0.0093, 0.3741, 0.279], ["Cl", "18b", 0.0006, 0.4755, 0.3347], ["Cl", "18b", 0.0512, 0.5235, 0.9553], ["Cl", "18b", 0.0901, 0.5233, 0.2284], ["Cl", "18b", 0.106, 0.5495, 0.6009]]}}, "values": {"formation_energy_eV_per_atom": -1.205, "energy_above_hull_meV_per_atom": 121, "band_gap_eV": 0.0, "states_at_fermi_level_per_eV_per_atom": 0.57, "unenhanced_sommerfeld_coefficient_mJ_per_K2_per_mol_of_atoms": 1.35, "density_g_per_cm3": 2.22, "volume_Å3_per_atom": 31.88, "magnetic_order": "ferromagnetic", "kind_of_order_is_decided_in_this_method": false, "net_moment_μB_per_formula_unit": 14.0, "dimensions_of_bonding": 3, "is_polar": true, "nearest_neighbours_Å": {"Fe–Cl": 2.15, "Sr–Cl": 2.97}, "neighbours": {"Sr": "9 Cl (3 at 2.97, 3 at 3.01 and 3 at 3.16 Å) [SrCl₉ tricapped trigonal prism]", "Fe": "4 Cl at 2.15 to 2.22 Å [FeCl₄ tetrahedron, angles 104 to 116°]", "Cl1": "1 Fe at 2.20 Å and 1 Sr at 3.16 Å", "Cl2": "1 Fe at 2.15 Å", "Cl3": "1 Fe at 2.21 Å and 1 Sr at 2.97 Å", "Cl4": "1 Fe at 2.22 Å and 1 Sr at 3.01 Å"}, "shortest_distances_of_other_pairs_Å": {"Sr–Fe": 3.89}, "lowest_mixture_of_other_formulas": [{"formula": "FeCl3", "space_group": "R-3", "share_of_atoms": 0.75, "formation_energy_eV_per_atom": -1.054, "structure_is_from": "the Materials Project"}, {"formula": "SrCl2", "space_group": "Pnma", "share_of_atoms": 0.188, "formation_energy_eV_per_atom": -2.857, "structure_is_by_analogy": true}, {"formula": "Cl2", "share_of_atoms": 0.062}], "energy_above_that_mixture_meV_per_atom": 121}, "notes_on_the_results": {"notes": ["DFT reaches this structure both by itself and after a learned potential has taken the relaxation's first steps. No distortion of lower symmetry was looked for, except any that an order of spins or orbitals brings, so the crystal may be unstable against one.", "Through its 9 Cl, Sr shares edges with 3 Fe, and corners with 3 Fe. Through its 4 Cl, Fe shares an edge with 1 Sr, and a corner with 1 Sr.", "The formation energy is relative to fcc Sr (ferromagnetic in r²SCAN+rVV10, unlike the real metal; the moments lower that metal by about 8 meV per Sr atom), Fe's fitted energy and Cl₂'s fitted energy.", "The SrCl₂ in the mixture lies 9 meV per atom below a measured form, which is in space group Fm-3m (COD 1541509).", "The magnetic order is undecided, since the lowest states are too close to rank with confidence.", "Occupations of the d shells' natural orbitals, out of 1 for each spin, with U = 2.5 eV on Fe: Fe, majority 1.00 × 2, 0.99 × 2, 0.98 and minority 0.26 × 2, 0.24, 0.14, 0.12.", "The electrons with a U may settle in several states, and this is the lowest that a search found in this cell.", "Its Fermi level lies about 0.1 eV below a gap of about 2.4 eV, with 2 holes between them for every 32 atoms.", "The crystal comes out as a metal with its U, which suits insulators: a U favours moments, and an order of charges or orbitals that would open a gap can be missed."]}, "run_times": {"relaxation_and_ground_state": ["The learned potential PET-OMat, first guess at the structure, which DFT may not use (32 atoms): 12 s on 4 vCPUs (AMD EPYC).", "r²SCAN+U+rVV10 single point, 26 runs: from 6 s (32 atoms, 2×2×2 k-mesh, spin-polarised, light settings) to 83 s (32 atoms, 25 k-points, spin-polarised, light settings) on 16 vCPUs, summing to 11 min.", "r²SCAN+U+rVV10 search for the lowest filling of the orbitals, 3 runs (32 atoms, 4 k-points, spin-polarised, light settings): 36 to 47 s each on 4 vCPUs (AMD EPYC), summing to 2.1 min.", "r²SCAN+U+rVV10 relaxation, 3 runs (32 atoms, spin-polarised): from 21 s (16 k-points, 6 steps) to 87 s (50 k-points, 8 steps) on 16 vCPUs, summing to 3.1 min.", "r²SCAN+U+rVV10 single point with band energies, 2 runs (32 atoms, 100 k-points, spin-polarised): 83 s (bands at 25 k-points) and 1.7 min (bands at 48 k-points) on 16 vCPUs (AMD EPYC).", "Together these used 4.8 vCPU-hours."]}}